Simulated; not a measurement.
{"formula": "Ti2FePdSb2", "space_group": "I-42d", "property": "a calculation that gave no result", "of": {"calculation": "a core-hole calculation", "settings": {"element": "Pd", "functional": "hse06"}}, "method": {"name": "a core-hole calculation in HSE06, for the crystal as relaxed in r²SCAN", "program": "dft"}, "notes": ["The remaining notes are on the crystal's structure and ground state.", "r²SCAN's large moments can open a gap in a chalcogenide or pnictide of Fe, Co or Ni that is really a metal, as FeSe is, though a real gap may also be over twice as wide.", "r²SCAN can choose the wrong magnetic order, or give one to a crystal that really has none."], "structure": {"cell": {"a": 6.061, "c": 11.979}, "sites": [["Ti", "8d", 0.2342, 0.25, 0.125], ["Fe", "4a", 0, 0, 0], ["Pd", "4b", 0, 0, 0.5], ["Sb", "8d", 0.7635, 0.25, 0.125]], "relaxed_in": "r²SCAN", "starting_structure": "a calculated one from the Open Quantum Materials Database"}, "ground_state": {"method": "r²SCAN", "program": "dft", "energy_above_hull_meV_per_atom": 0, "magnetic_order": "ferrimagnetic"}, "notes_on_the_results": {"notes": ["The supercell needed more memory than a run is given here."]}, "run_times": {"this_calculation": ["HSE06 single point (12 atoms, 32 k-points, spin-polarised): 43 s on 16 vCPUs (AMD EPYC).", "HSE06 ΔSCF core-level binding energy from a ground state and a core-hole run, out of memory (48 atoms, 36 k-points, spin-polarised): 31 s on 32 vCPUs (AMD EPYC).", "Together these used 28 vCPU-minutes."]}}